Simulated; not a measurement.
{"formula": "Cu2O", "space_group": "Pn-3m", "property": "elastic stiffness", "method": {"name": "r²SCAN, from the stresses under strains of about 1% with the atoms relaxed, at 0 K", "program": "dft", "known_error": "In our tests of r²SCAN on semiconductors and insulators without moments, the bulk modulus was typically 6% from the measured one (167 crystals), and the shear modulus 4%, mostly too high (57)."}, "notes": ["The constants are the independent ones, in Voigt's notation.", "The first three moduli are a polycrystal's, as Hill's means of Reuss's and Voigt's bounds, and they give the sound speeds and the Debye temperature. The hydrostatic bulk modulus is a single crystal's, in the limit of zero pressure. The minimum conductivity is Cahill's estimate of what vibrations alone would carry in the same solid fully disordered, at high temperature, and isn't the crystal's.", "An elastically stable crystal can still have unstable vibrations.", "The remaining notes are on the crystal's structure and ground state.", "r²SCAN binds monovalent Cu in oxides too weakly against divalent Cu and the metal, by about 0.1 eV for each Cu atom in our test against measurement. So it makes Cu₂O unstable against CuO and Cu, though the real one is stable.", "r²SCAN puts Cu's and Ag's filled d levels too high, so such a compound's gap is typically 0.8 to 1.5 eV too narrow, and can close."], "structure": {"origin_choice": 2, "cell": {"a": 4.246}, "sites": [["Cu", "4b", 0, 0, 0], ["O", "2a", 0.25, 0.25, 0.25]], "relaxed_in": "r²SCAN", "starting_structure": "a measured one from the Crystallography Open Database"}, "values": {"bulk_modulus_GPa": 127, "shear_modulus_GPa": 7.4, "young_modulus_GPa": 21.8, "poisson_ratio": 0.47, "elastically_stable": true, "elastic_constants_GPa": {"C11": 139, "C12": 121, "C44": 6.6}, "density_g_per_cm3": 6.21, "hydrostatic_bulk_modulus_GPa": 127, "bulk_modulus_bounds_GPa": [127, 127], "shear_modulus_bounds_GPa": [7.3, 7.5], "universal_anisotropy_index": 0.12, "bulk_over_shear_modulus": 17.2, "young_moduli_along_x_y_z_GPa": [25.9, 25.9, 25.9], "linear_compressibilities_along_x_y_z_per_TPa": [2.62, 2.62, 2.62], "longitudinal_sound_speed_km_per_s": 4.7, "transverse_sound_speed_km_per_s": 1.09, "mean_sound_speed_km_per_s": 1.25, "debye_temperature_K": 159, "minimum_lattice_thermal_conductivity_W_per_m_K": 0.7}, "measured": ["The measured bulk modulus is 112 GPa (quoted by Gupta et al., arXiv:1311.4701, 2013).", "The measured isotropic Young's modulus is 30.1 GPa (quoted by Farhad, Data in Brief, 2020).", "The measured hardness is 1.89 GPa, a Vickers hardness under 0.98 N, ranging to 2.03 GPa, by indentation (quoted on the web site msaweb.org).", "The measured Debye temperature is 181 K, from the elastic constants (Hallberg and Hanson, Physica Status Solidi (b), 1970).", "The measured elastic constants are C₁₁ = 121 GPa, C₁₂ = 105 GPa and C₄₄ = 10.9 GPa, in the low-temperature limit, by the pulse-echo technique (Hallberg and Hanson, Physica Status Solidi (b), 1970).", "Crystals usually soften as they warm, so a modulus that is measured at room temperature tends to lie below the true one at 0 K.", "A hardness depends on the load, and on the sample's defects and grain size.", "Measured: C11 121 GPa (cuprite, simple cubic, quoted earlier experiment).", "Measured: C11 116.5 GPa (pulse-echo).", "Measured: C11 121 GPa.", "Measured: C12 108.6 GPa (cuprite, 293 K).", "Measured: C12 100.3 GPa (pulse-echo).", "Measured: C44 10.9 GPa (4 K, ultrasonic pulse echo).", "Measured: C44 12.1 GPa (pulse-echo).", "Measured: C44 13.6 GPa (cuprite, 293 K).", "Measured: Debye temperature 185 K (cuprite, low-temperature limit).", "Measured: Debye temperature 181 K (from elastic constants).", "Measured: Debye temperature 188 K (cuprite, 298 K).", "Measured: Poisson's ratio 0.454 (single crystal, ultrasonic).", "Measured: Poisson's ratio 0.453 (Cu2O type, 293 K, Hill average from single-crystal elastic constants, ultrasonic pulse).", "Measured: Young's modulus 30.12 GPa.", "Measured: Young's modulus 30.12 GPa (cuprite).", "Measured: Young's modulus 30.12 GPa (cuprite, 293 K).", "Measured: bulk modulus 111.96 GPa (Cu2O type, adiabatic, Hill average from single-crystal elastic constants, ultrasonic pulse).", "Measured: bulk modulus 110 GPa (cuprite, 300 K, adiabatic).", "Measured: density 6.1 g/cm³ (Cu2O type, 293 K, X-ray density).", "Measured: density 6 g/cm³ (293 to 298 K).", "Measured: density 6.1 g/cm³.", "Measured: longitudinal speed of sound 4.5 km/s (single crystal).", "Measured: shear modulus 10.35 GPa (Cu2O type, Hill average from single-crystal elastic constants, ultrasonic pulse).", "Measured: shear modulus 10.3 GPa (single crystal, ultrasonic)."], "ground_state": {"method": "r²SCAN", "program": "dft", "energy_above_hull_meV_per_atom": 27, "magnetic_order": "none"}, "run_times": {"this_property": ["r²SCAN relaxation in a fixed cell for the elastic constants, 2 runs (6 atoms, 686 k-points, 3 steps): 20 to 25 s each on 16 vCPUs (AMD EPYC).", "r²SCAN relaxation in a fixed cell for the elastic constants (6 atoms, 686 k-points, 1 step): 10 s on 4 vCPUs (AMD EPYC).", "Together these used 13 vCPU-minutes."]}}